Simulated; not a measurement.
{"film": "Ru", "face": "Ru(0001)", "precursor": "Ru(C6H6)(tmm)", "co_reactants": ["HCHO"], "abbreviations": {"tmm": "trimethylenemethane, C4H6", "C6H6": "benzene, C6H6"}, "about": "A calculated cycle of thermal atomic layer deposition (ALD), in growth on one face of the film itself, so it says nothing of nucleation on another material. Its values are calculated, and use a measurement only where they say so. The precursor and the process may never have been tried, and volatility wasn't calculated. * marks an adsorbed species, (g) a gas and (s) a solid. Formulas show which atoms are joined, and no multiple bonds.", "caveat": "In rev-vdW-DF2's tests of this slab with Cl, CO and an adatom, a finer k-mesh than the energies' moved an energy of adsorption by up to 0.01 eV (0.5%), a wider cell (where the site was the same) by 0.01 eV (0.6%), and more held layers by 0.07 eV (3.3%), where the percentages are of those energies' mean size.", "series": ["Thermal ALD on Ru(0001) with HCHO, in which the metal's precursor changes", "Thermal ALD on Ru(0001) from Ru(C6H6)(tmm), in which the co-reactant changes", "Thermal ALD from Ru(C6H6)(tmm) and HCHO, in which the film or its face changes"], "conditions": "Ru(C6H6)(tmm) at 10 Pa for 2 s, then HCHO at 100 Pa for 10 s, each followed by 5 s in vacuum.", "method": {"slab": "The slab was cut from the crystal at rev-vdW-DF2's lattice (a = 2.711, c = 4.276 Å), and is 6.4 Å thick, with its lowest 50% of atoms held.", "dft": "Plane-wave PAW DFT in our DFT code. Each adsorbed fragment and each step was calculated alone on a slab about 11 to 14 Å wide. Learned potentials proposed poses and paths, and rev-vdW-DF2 gave the structures and the adsorbates' harmonic vibrations. r²SCAN+rVV10, optB88-vdW and RPBE are single points on those. optB88-vdW is close kin to rev-vdW-DF2, so their agreement shows little. RPBE has no dispersion, and can leave a molecule unbound on those structures, which acts as a false barrier to its landing, so its kinetics means little for bulky precursors.", "network": "The steps were listed by rule: the loss of each ligand, the scissions of small fragments, chosen transfers of H and of ligands, and the ways to volatile products. A step outside that list may be faster. A metal complex or silane that any of our cycles doses is taken only in the pose in which it lands, even where a step makes it on the face. Some have a form that is lower by 0.2 to about 2 eV, so such a step can be far too slow. A larger ligand breaks down only by the one or two routes that a rough search with the learned potential PET-MAD found easiest, and takes H in one order. That choice matters: for one Ru precursor, adding other cycles' carbon fragments cut the growth 7 to 600 times, and the precursor's own deposition thousands of times.", "rates": "Harmonic transition-state theory, on the adsorbates' own modes less a saddle's lowest, with those under 50 cm⁻¹ raised to that, and ideal gases with their full entropy. There's no tunnelling, and equivalent paths count once. Diffusion and a molecule's landing in its adsorbed state are assumed to have no barrier. An atom joins or leaves a solid, with no barrier, as a bare adatom. On a flat face a lone one usually lies well above the solid, so the last ligand may leave more easily at a real step or island. A metal atom can also do so with one of the face's O, as at a kink, and in a further run with one halogen. Either can give etching, which may or may not be real. Where DFT's layers of a compound film's own elements, or of Al or Zn, gather into islands, atoms also pass straight between those and the solids, which can speed etching as well as growth, though a step's values are a lone adatom's. Other atoms first have to leave theirs.", "simulation": "Our own mean-field rate equations, with 15 sites a nm² and nothing fitted to measurements, ran from the clean face for up to 100 cycles. Residues can go on building up for thousands, so even a growth that isn't marked as still changing may later fall, or stop. By-products never return, one with a metal, Si or B but no C or H leaves no faster than its vapour pressure in that functional allows (where it isn't also a reactant, and the calculated solids and 100 Pa of O2 can make it up; RPBE's is often many powers of ten above the others', and can give false etching), and the face keeps its structure. In a cycle, residues stay on top and block the face, and a solid that their chemical potentials favour is only noted. The precursor was also run by itself, on the steps that all its cycles on this face share, and once more with its metal's carbides, nitrides, oxides and phosphides free to grow and one atomic layer of the film within reach. Any carbon of its own can also become graphite, with no barrier, in a third such run, and in no other. In those three its own O, and its N except on a nitride, are crowded as its other fragments are. No other solid has a surface of its own, so the model can miss the growth of an oxide that ends a real window. The cycles ended sooner only where they repeated exactly, or were very slow to integrate. Any others are marked as still changing if their deposit varied by over 5% plus 0.005 atoms a nm² in the last 30, unless they swing. A swing's mean can depend on the time steps. Bare foreign adatoms that are under 1e-20 a site name no solid, unless the face also holds islands of them, or bare carbon chains.", "crowding": "A fragment's binding weakens as in DFT's layers of it, or of one with the same two or more atoms other than H, and steeply beyond the densest, which a small cell can make too sharp for a large ligand. Any other, and NH3, is raised by the layer's spreading pressure times its van der Waals footprint, and if it's volatile by at most its binding. Any attraction in DFT's layers is left out, unless single atoms gather into islands. A gas with a calculated vapour pressure counts as volatile above 1e-4 Pa, a sharp switch that can itself start or stop the growth. Only this cycle's own layers lend their curves, so another cycle on this face may crowd the same fragment differently. A molecule that may lie on top of the layer takes almost no room, so one that evaporates slowly can pile up past a layer. A metal complex's saddle is raised as its reactants are, and any other by the mean of its two sides. There are no hydrogen bonds between unlike species, so NH3 and H2O are hindered too much. In 5678 of our rev-vdW-DF2 calculations of a fragment or a saddle in a layer of another, made after this rule was chosen, the mean rise was 0.52 eV, and 0.80 eV by this rule, whose mean error was 0.50 eV (77% of the rises' mean size). 40% of those layers were of O, CO, Cl or F, and 75% on pure metals. A full layer can jam, since a step's products need their whole size in it, which can give a false lack of growth. Growth can be very sensitive to those sizes: making one residue 7% smaller cut one cycle's a hundredfold, and giving fragments that differ only in H their own sizes, in place of one, moved some onsets by over 200 K, in several functionals alike. The model also assumes that H crowds only H, that bare metal atoms crowd only each other, that a co-reactant's own O, N, halogen, Si, B, Al or Zn species crowd only each other (but for O beside a halide or oxide precursor), and that all the rest crowd each other. In DFT's layers those groups do crowd each other. The assumption stands in for a real layer's defects and for reactions on top of it, so the groups' amounts can add up to more than a real face holds. One further run has a single group. Where a layer was calculated in two cells, and its lone fragment binds more strongly in the wider one than in the narrower, that gain is left out, as is any smaller repulsion."}, "checks_against_measurements": ["This model missed our pass mark against published processes (70% of each outcome right, and temperatures within 50 K, better than guessing their median and 75% in order). So did an earlier version, whose cases guided its changes. It ran at its own doses, on flat faces, and is fitted to no case, but wasn't built blind to any. Growth counted, self-limited or not, at any temperature that the paper tried, unless one foreign solid stayed favoured. The figures are rev-vdW-DF2's. Its new cases are too few for a pass. Of 6 processes that grew the metal, it grew it in 3, but all of those are just old cases with one more dose. In 6 that grew an oxide or a nitride, it grew no metal, but nothing else either. For 7 precursors, its temperatures of decomposition were a mean 219 K from the published ones (42% of the absolute temperature; +162 K with its sign), or 120 K (23%; +40 K) if their carbon can become graphite, against 85 K for guessing their median. Many of the published ones are only upper bounds, and one is disputed. On the old cases, which are no test of the changes, it grew the metal in 19 of the 24 that did (RPBE in 4, and rev-vdW-DF2 in 2 if every adsorbate crowds every other), and wrongly in 3 of the 11 that didn't. It was off by 78 K (16%; +58 K) in 18 lowest reported temperatures of growth, against 47 K for guessing, and by 267 K (50%; +255 K) in 8 of decomposition, or 126 K (24%; +37 K) with graphite, against 86 K. Temperatures outside 50 to 650 °C count as those ends, and without graphite 9 of the 15 precursors didn't decompose below 650 °C. Most of the processes that grew the metal burn the ligands of Ru, Rh or Ir, and none confirms the model's growth from a chloride, or of a silicide or an aluminide.", "Against the tabulated enthalpies of 26 whole reactions of 12 precursors (halides, carbonyls and RuO₄), for each molecule of precursor, the mean absolute error was 1.57 eV (47% of the mean size) in rev-vdW-DF2, 1.59 (47%) in r²SCAN+rVV10, 1.94 (57%) in optB88-vdW and 1.76 (52%) in RPBE. Every one was too far uphill in every method, so the methods' spread doesn't show this error. VASP repeated three of them in all but RPBE, and was a further 0.05 to 0.36 eV uphill (2% to 13% of the error). In rev-vdW-DF2, 93 differences between them of over 0.3 eV (5.1 on average) were 15% off, and 95% had the right sign. So rev-vdW-DF2 missed our pass mark (0.5 eV and 15%). For 3 that burn two precursors' ligands, the mean absolute error was 5.53 eV (8.9% of the mean size) in rev-vdW-DF2, 4.46 (7.1%) in r²SCAN+rVV10, 5.67 (9.1%) in optB88-vdW and 4.88 (7.8%) in RPBE. So rev-vdW-DF2 missed our pass mark (the same).", "Against 15 barriers of small molecules on Ru, Rh, Ir and NiAl, derived from measurements (three are those of functionals that match molecular beams, one of them RPBE), the mean absolute error was 0.41 eV (46% of the mean size) in rev-vdW-DF2, 0.50 (55%) in r²SCAN+rVV10, 0.35 (39%) in optB88-vdW and 0.16 (18%) in RPBE. On average rev-vdW-DF2 put the 7 from the gas 0.56 eV (77%) too low, the 5 splittings on the surface 0.29 eV (31%) too low and the 3 recombinations 0.28 eV (22%) too high. In rev-vdW-DF2, 29 differences between them of over 0.2 eV (0.87 on average) were 58% off, and 86% had the right sign. So rev-vdW-DF2 missed our pass mark (0.2 eV and 25%, with differences under 50% off and 85% right in sign). RPBE met it. Trends between faces are barely tested. No measured case had a halogen, a precursor or a large ligand, or was on Mo or a silicide.", "Against 9 binding energies of H, O and small molecules on Ru, Rh and Ir, derived from measurements, the mean absolute error was 0.33 eV (29% of the mean size) in rev-vdW-DF2, 0.49 (43%) in r²SCAN+rVV10, 0.33 (29%) in optB88-vdW and 0.29 (25%) in RPBE. In rev-vdW-DF2, all of them were too strong. RPBE's error is mostly that of NH₃ and two alkanes, which it binds too weakly or not at all. In rev-vdW-DF2, 7 differences between them of over 0.2 eV (0.61 on average) were 25% off, and 100% had the right sign. So rev-vdW-DF2 missed our pass mark (0.2 eV and 25%, with differences under 50% off and 85% right in sign). Trends between faces are barely tested. No measured case had a halogen, a precursor or a large ligand, or was on Mo or a compound."], "this_network": {"fragments": 82, "steps": {"with a saddle": 106, "with no saddle on their lowest proposed path": 2, "with an estimated top": 2}, "layers": 12}, "how_steps_are_given": "Each functional's list is the reaction energy and the barrier (electronic, in eV), and log10 of the rate constant per second at 200, 300 and 400 °C. All are for the bare face, and count from reactants that lie apart, so crowding changes them. A rate is the constant times each reactant's coverage, and a landing's is for one site at its dose's pressure. The bonds and the prefactor are rev-vdW-DF2's, and the prefactor goes with the electronic barrier at 300 °C. The lists of fastest steps rank only scissions, chosen transfers and desorption, and not additions or most other reverse steps, which may be faster.", "cycle": {"simulation": "rev-vdW-DF2's at 450 °C", "outcome": "self-limited growth, with solid C favoured", "its last cycle's balance for each Ru atom, to two figures, without traces but with side reactions, which an endless supply of gas can make huge": "Ru(C6H6)(tmm)(g) + 780000 HCHO(g) → Ru(s) + 0.76 C6H6(g) + 13 CO2(g) + 9.4 C2H2(g) + 780000 CO(g) + 780000 H2(g) + 0.17 H2O(g)", "route": "One closed route along that cycle's net flows, for one unit of Ru. Others run beside it, so its net reaction needn't be the balance.", "net": {"reaction": "Ru(C6H6)(tmm)(g) + 10 HCHO(g) → Ru(s) + 5 C2H2(g) + 10 CO(g) + 11 H2(g)", "electronic energy, and free energy at 200, 300 and 400 °C with each gas at 1 bar, in eV": {"rev-vdW-DF2": [14.41, 2.19, 0.13, -1.96], "r²SCAN+rVV10": [15.53, 3.3, 1.24, -0.84], "optB88-vdW": [13.63, 1.4, -0.66, -2.74], "RPBE": [12.78, 0.56, -1.5, -3.59]}, "agreement": "The functionals disagree on the sign at 300 °C, where they differ by up to 2.74 eV, or 310% of its mean size.", "by_other_methods": {"about": "Enthalpy at 298 K, partly from measurement. The gases and the solid's free atoms are in each method, in Gaussians, with rev-vdW-DF2's vibrations. The atoms condense by their elements' measured enthalpies of sublimation (CRC Handbook, 2000), and a compound forms from its elements in rev-vdW-DF2. It has no spin–orbit coupling, whose lowering of a heavy atom would put deposition further downhill. No rate or simulation uses it. Against the tabulated enthalpies of 12 reductions of gaseous halides and oxides by H₂, the mean absolute error was 0.46 eV (20% of the mean size) in ωB97M-V, 0.55 (23%) in ωB97M(2) and 0.35 (15%) in CCSD(T). So ωB97M-V missed our pass mark (0.5 eV and 15%). On the 26 reactions by which the slabs' methods were checked, the mean absolute error was 0.72 eV (21% of the mean size) in ωB97M-V, 0.85 (25%) in ωB97M(2) and 0.32 (9.4%) in CCSD(T). On the 3 that burn ligands, the mean absolute error was 1.68 eV (2.7% of the mean size) in ωB97M-V, 1.68 (2.7%) in ωB97M(2) and 0.32 (2.1%) in CCSD(T) (on the 1 that gave a value). No scored case had Rh or Ir.", "enthalpy_at_25_°C_eV": {"CCSD(T)": 8.79, "ωB97M-V": 9.0, "ωB97M(2)": 9.57}}}, "doses": [{"dose": "Ru(C6H6)(tmm)", "sum": "Ru(C6H6)(tmm)(g) + 4 O* → Ru(s) + 4 CO(g) + 6 H2(g) + 3 C2*", "steps": [{"step": "Ru(C6H6)(tmm)(g) → Ru(C6H6)(tmm)*", "rev-vdW-DF2": [-1.74, 0.0, 3.7, 3.7, 3.6], "r²SCAN+rVV10": [-2.09, 0.0, 3.7, 3.7, 3.6], "optB88-vdW": [-1.64, 0.0, 3.7, 3.7, 3.6], "RPBE": [0.19, 0.19, -2.0, -1.5, -1.1]}, {"step": "Ru(C6H6)(tmm)* → Ru(cyclo[CCHCHCHCHCH])(tmm)* + H*", "rev-vdW-DF2": [-3.18, 0.7, 6.6, 7.6, 8.3], "r²SCAN+rVV10": [-3.56, 0.69, 6.6, 7.7, 8.4], "optB88-vdW": [-2.86, 0.78, 5.7, 6.9, 7.7], "RPBE": [-1.95, 0.75, 6.0, 7.2, 8.0], "bonds_at_the_saddle": "C–H 1.60 Å", "log10_prefactor": 13.7}, {"step": "Ru(cyclo[CCHCHCHCHCH])(tmm)* → Ru(tmm)* + cyclo[CCHCHCHCHCH]*", "rev-vdW-DF2": [0.62, 0.81, 4.1, 5.7, 6.8], "r²SCAN+rVV10": [0.65, 0.9, 3.2, 4.9, 6.1], "optB88-vdW": [0.59, 0.77, 4.5, 6.0, 7.1], "RPBE": [0.52, 0.79, 4.4, 5.9, 6.9], "bonds_at_the_saddle": "Ru–C 2.83 Å", "log10_prefactor": 12.8}, {"step": "cyclo[CCHCHCHCHCH]* → cyclo[CCCHCHCHCH]* + H*", "rev-vdW-DF2": [0.42, 1.08, 3.1, 5.0, 6.4], "r²SCAN+rVV10": [0.5, 1.18, 2.1, 4.2, 5.7], "optB88-vdW": [0.29, 0.96, 4.4, 6.1, 7.3], "RPBE": [-0.09, 0.61, 8.2, 9.2, 9.9], "bonds_at_the_saddle": "C–H 1.49 Å", "log10_prefactor": 14.6}, {"step": "cyclo[CCCHCHCHCH]* → CCHCHCHCHC*", "rev-vdW-DF2": [-0.94, 0.79, 5.3, 6.7, 7.7], "r²SCAN+rVV10": [-1.18, 0.81, 5.1, 6.5, 7.5], "optB88-vdW": [-0.72, 0.84, 4.8, 6.3, 7.3], "RPBE": [-0.4, 0.83, 4.9, 6.4, 7.4], "bonds_at_the_saddle": "C–C 2.00 Å", "log10_prefactor": 13.6}, {"step": "Ru(tmm)* → Ru(CH2C(CH)CH2)* + H*", "rev-vdW-DF2": [-0.4, 0.43, 9.2, 9.9, 10.4], "r²SCAN+rVV10": [-0.4, 0.48, 8.7, 9.4, 10.0], "optB88-vdW": [-0.44, 0.43, 9.2, 9.9, 10.4], "RPBE": [-0.4, 0.38, 9.7, 10.3, 10.7], "bonds_at_the_saddle": "C–H 1.57 Å", "log10_prefactor": 13.7}, {"step": "Ru(CH2C(CH)CH2)* → Ru* + CH2C(CH)CH2*", "rev-vdW-DF2": [0.27, 0.71, 5.8, 7.1, 8.0], "r²SCAN+rVV10": [0.29, 0.79, 5.0, 6.4, 7.4], "optB88-vdW": [0.32, 0.73, 5.6, 6.9, 7.9], "RPBE": [0.28, 0.73, 5.6, 7.0, 7.9], "bonds_at_the_saddle": "Ru–C 2.71 Å", "log10_prefactor": 13.4}, {"step": "CCHCHCHCHC* → CCHCHCCHC* + H*", "rev-vdW-DF2": [-0.29, 0.53, 9.2, 9.9, 10.4], "r²SCAN+rVV10": [-0.29, 0.5, 9.5, 10.2, 10.7], "optB88-vdW": [-0.17, 0.61, 8.3, 9.2, 9.8], "RPBE": [-0.18, 0.64, 8.0, 8.9, 9.6], "bonds_at_the_saddle": "C–H 1.56 Å", "log10_prefactor": 14.5}, {"step": "CCHCHCCHC* → CCHCHC* + CHC*", "rev-vdW-DF2": [-0.03, 1.11, 2.3, 4.3, 5.7], "r²SCAN+rVV10": [-0.11, 1.12, 2.2, 4.2, 5.6], "optB88-vdW": [0.01, 1.16, 1.7, 3.8, 5.3], "RPBE": [-0.05, 1.13, 2.1, 4.1, 5.6], "bonds_at_the_saddle": "C–C 1.89 Å", "log10_prefactor": 14.0}, {"step": "CH2C(CH)CH2* → CH2C(C)CH2* + H*", "rev-vdW-DF2": [-0.33, 0.27, 11.1, 11.5, 11.8], "r²SCAN+rVV10": [-0.38, 0.26, 11.2, 11.6, 11.8], "optB88-vdW": [-0.29, 0.3, 10.7, 11.2, 11.5], "RPBE": [-0.29, 0.3, 10.7, 11.2, 11.5], "bonds_at_the_saddle": "C–H 1.59 Å", "log10_prefactor": 13.8}, {"step": "CH2C(C)CH2* → CH2C(C)CH* + H*", "rev-vdW-DF2": [0.1, 0.64, 7.6, 8.6, 9.3], "r²SCAN+rVV10": [0.06, 0.63, 7.7, 8.7, 9.4], "optB88-vdW": [0.21, 0.74, 6.5, 7.7, 8.5], "RPBE": [0.19, 0.72, 6.8, 7.9, 8.7], "bonds_at_the_saddle": "C–H 1.65 Å", "log10_prefactor": 14.2}, {"step": "CH2C(C)CH* → CH2C(C)C* + H*", "rev-vdW-DF2": [0.2, 0.74, 6.7, 7.8, 8.6], "r²SCAN+rVV10": [0.14, 0.72, 6.9, 8.0, 8.8], "optB88-vdW": [0.31, 0.85, 5.5, 6.8, 7.8], "RPBE": [0.33, 0.88, 5.2, 6.6, 7.6], "bonds_at_the_saddle": "C–H 1.65 Å", "log10_prefactor": 14.3}, {"step": "CH2C(C)C* → CH2CC* + C*", "rev-vdW-DF2": [-0.64, 0.5, 8.3, 9.3, 9.9], "r²SCAN+rVV10": [-0.77, 0.55, 7.8, 8.8, 9.5], "optB88-vdW": [-0.68, 0.42, 9.2, 10.0, 10.5], "RPBE": [-0.7, 0.29, 10.6, 11.1, 11.5], "bonds_at_the_saddle": "C–C 1.89 Å", "log10_prefactor": 13.7}, {"step": "CCHCHC* → CHCHC* + C*", "rev-vdW-DF2": [0.28, 1.3, -0.4, 1.9, 3.6], "r²SCAN+rVV10": [0.14, 1.3, -0.4, 2.0, 3.6], "optB88-vdW": [0.3, 1.33, -0.7, 1.7, 3.4], "RPBE": [0.34, 1.35, -1.0, 1.5, 3.2], "bonds_at_the_saddle": "C–C 2.00 Å", "log10_prefactor": 13.4}, {"step": "CHCHC* → CCHC* + H*", "rev-vdW-DF2": [0.09, 0.65, 7.6, 8.6, 9.3], "r²SCAN+rVV10": [0.06, 0.66, 7.5, 8.5, 9.2], "optB88-vdW": [0.17, 0.73, 6.7, 7.9, 8.7], "RPBE": [0.14, 0.7, 7.0, 8.1, 8.9], "bonds_at_the_saddle": "C–H 1.67 Å", "log10_prefactor": 14.3}, {"step": "CH2CC* → CH2C* + C*", "rev-vdW-DF2": [-0.57, 1.02, 2.2, 4.1, 5.4], "r²SCAN+rVV10": [-0.69, 1.01, 2.3, 4.1, 5.4], "optB88-vdW": [-0.57, 1.03, 2.1, 4.0, 5.3], "RPBE": [-0.53, 1.03, 2.1, 4.0, 5.3], "bonds_at_the_saddle": "C–C 2.02 Å", "log10_prefactor": 13.1}, {"step": "CCHC* → CHC* + C*", "rev-vdW-DF2": [-0.33, 0.91, 4.3, 5.9, 7.1], "r²SCAN+rVV10": [-0.47, 0.86, 4.7, 6.3, 7.4], "optB88-vdW": [-0.3, 0.95, 3.9, 5.6, 6.8], "RPBE": [-0.27, 0.96, 3.7, 5.5, 6.7], "bonds_at_the_saddle": "C–C 1.90 Å", "log10_prefactor": 13.9}, {"step": "CH2C* → CHC* + H*", "rev-vdW-DF2": [-0.1, 0.81, 6.2, 7.5, 8.4], "r²SCAN+rVV10": [-0.18, 0.77, 6.6, 7.8, 8.7], "optB88-vdW": [0.03, 0.94, 4.8, 6.3, 7.4], "RPBE": [0.05, 0.93, 4.9, 6.4, 7.4], "bonds_at_the_saddle": "C–H 1.48 Å", "log10_prefactor": 14.6}, {"step": "CHC* → C2* + H*", "times": "3", "rev-vdW-DF2": [0.48, 1.31, 0.7, 2.9, 4.5], "r²SCAN+rVV10": [0.42, 1.31, 0.7, 2.9, 4.5], "optB88-vdW": [0.52, 1.35, 0.3, 2.6, 4.2], "RPBE": [0.55, 1.37, 0.0, 2.4, 4.0], "bonds_at_the_saddle": "C–H 1.60 Å", "log10_prefactor": 14.4}, {"step": "C* + O* → CO*", "times": "4", "rev-vdW-DF2": [0.25, 2.28, -10.4, -6.1, -3.2], "r²SCAN+rVV10": [0.44, 2.51, -12.7, -8.1, -4.8], "optB88-vdW": [0.18, 2.3, -10.6, -6.3, -3.3], "RPBE": [-0.21, 2.21, -9.6, -5.5, -2.6], "bonds_at_the_saddle": "C–O 1.77 Å", "log10_prefactor": 13.9}, {"step": "CO* → CO(g)", "times": "4", "rev-vdW-DF2": [2.03, 2.03, -5.3, -1.7, 0.8], "r²SCAN+rVV10": [2.22, 2.22, -7.3, -3.4, -0.6], "optB88-vdW": [1.99, 1.99, -4.8, -1.3, 1.1], "RPBE": [1.65, 1.65, 1.7, 3.7], "log10_prefactor": 16.2}, {"step": "2 H* → H2*, with no saddle by assumption", "times": "6", "note": "Many starts of H2* fell apart as they relaxed on the learned potential PET-MAD, so the simulation lets it split and rejoin with no saddle, beside any path that has one. DFT didn't test that.", "reaction_energy_eV": {"rev-vdW-DF2": 0.71, "r²SCAN+rVV10": 0.77, "optB88-vdW": 0.67, "RPBE": 0.66}}, {"step": "H2* → H2(g)", "times": "6", "rev-vdW-DF2": [0.52, 0.52, 9.1, 9.9, 10.5], "r²SCAN+rVV10": [0.69, 0.69, 7.3, 8.5, 9.3], "optB88-vdW": [0.44, 0.44, 9.9, 10.6, 11.1], "RPBE": [0.28, 0.28, 11.6, 12.0, 12.3], "log10_prefactor": 14.5}, {"step": "Ru* → Ru(s)", "reaction_energy_eV": {"rev-vdW-DF2": -1.34, "r²SCAN+rVV10": -1.37, "optB88-vdW": -1.26, "RPBE": -1.24}}]}, {"dose": "HCHO", "sum": "10 HCHO(g) + 3 C2* → 5 C2H2(g) + 6 CO(g) + 5 H2(g) + 4 O*", "steps": [{"step": "HCHO(g) → HCHO*", "times": "10", "rev-vdW-DF2": [-1.39, 0.0, 5.2, 5.1, 5.1], "r²SCAN+rVV10": [-1.61, 0.0, 5.2, 5.1, 5.1], "optB88-vdW": [-1.36, 0.0, 5.2, 5.1, 5.1], "RPBE": [-0.59, 0.0, 5.2, 5.1, 5.0]}, {"step": "HCHO* → HCO* + H*", "times": "10", "rev-vdW-DF2": [-0.42, 0.13, 13.0, 13.1, 13.1], "r²SCAN+rVV10": [-0.5, 0.1, 13.0, 13.1, 13.1], "optB88-vdW": [-0.33, 0.21, 12.5, 12.7, 12.8], "RPBE": [-0.37, 0.14, 13.0, 13.1, 13.1], "bonds_at_the_saddle": "C–H 1.52 Å", "log10_prefactor": 14.2}, {"step": "HCO* → CH* + O*", "times": "10", "rev-vdW-DF2": [-1.34, 0.81, 4.7, 6.1, 7.2], "r²SCAN+rVV10": [-1.51, 0.89, 3.9, 5.5, 6.6], "optB88-vdW": [-1.33, 0.83, 4.5, 6.0, 7.1], "RPBE": [-1.19, 0.87, 4.0, 5.6, 6.7], "bonds_at_the_saddle": "C–O 1.78 Å", "log10_prefactor": 13.3}, {"step": "C2* + O* → CCO*", "times": "3", "rev-vdW-DF2": [0.15, 2.1, -9.1, -5.2, -2.5], "r²SCAN+rVV10": [0.38, 2.34, -11.6, -7.3, -4.2], "optB88-vdW": [0.06, 2.11, -9.2, -5.3, -2.5], "RPBE": [-0.3, 2.02, -8.3, -4.5, -1.9], "bonds_at_the_saddle": "C–O 1.78 Å", "log10_prefactor": 13.3}, {"step": "CCO* → CO* + C*", "times": "3", "rev-vdW-DF2": [-0.63, 0.38, 9.0, 9.6, 10.0], "r²SCAN+rVV10": [-0.81, 0.31, 9.7, 10.2, 10.6], "optB88-vdW": [-0.62, 0.43, 8.4, 9.2, 9.7], "RPBE": [-0.59, 0.44, 8.4, 9.1, 9.6], "bonds_at_the_saddle": "C–C 1.76 Å", "log10_prefactor": 13.0}, {"step": "2 CH* → C2H2*", "times": "5", "rev-vdW-DF2": [0.42, 1.22, -0.2, 2.1, 3.7], "r²SCAN+rVV10": [0.53, 1.34, -1.6, 1.0, 2.7], "optB88-vdW": [0.45, 1.23, -0.4, 2.0, 3.6], "RPBE": [0.38, 1.17, 0.3, 2.5, 4.1], "bonds_at_the_saddle": "C–C 2.09 Å", "log10_prefactor": 12.8}, {"step": "C2H2* → C2H2(g)", "times": "5", "rev-vdW-DF2": [3.22, 3.22, -17.1, -11.2, -7.1], "r²SCAN+rVV10": [3.5, 3.5, -20.1, -13.7, -9.2], "optB88-vdW": [3.0, 3.0, -14.8, -9.3, -5.5], "RPBE": [2.42, 2.42, -8.7, -4.2, -1.1], "log10_prefactor": 17.1}, {"step": "C* + O* → CO*", "times": "3", "values": "as above"}, {"step": "CO* → CO(g)", "times": "6", "values": "as above"}, {"step": "2 H* → H2*", "times": "5", "rev-vdW-DF2": [0.71, 0.75, 5.9, 7.5, 8.5], "r²SCAN+rVV10": [0.77, 0.79, 5.4, 7.0, 8.2], "optB88-vdW": [0.67, 0.72, 6.4, 7.9, 8.9], "RPBE": [0.66, 0.7, 6.5, 7.9, 9.0], "bonds_at_the_saddle": "H–H 1.18 Å", "log10_prefactor": 14.1}, {"step": "H2* → H2(g)", "times": "5", "values": "as above"}]}]}, "competing_reactions": {"fastest_steps_of_each_reactant_and_ligand": {"Ru(C6H6)(tmm)*": [{"step": "Ru(C6H6)(tmm)* → Ru(CH2C(CH)CH2)(C6H6)* + H*", "rev-vdW-DF2": [-2.59, 0.62, 7.4, 8.3, 8.9], "r²SCAN+rVV10": [-2.74, 0.66, 7.0, 7.9, 8.6], "optB88-vdW": [-2.54, 0.66, 7.0, 7.9, 8.6], "RPBE": [-2.11, 0.4, 9.7, 10.2, 10.5], "bonds_at_the_saddle": "C–H 1.51 Å", "log10_prefactor": 13.7}, {"step": "Ru(C6H6)(tmm)* → Ru(cyclo[CCHCHCHCHCH])(tmm)* + H*", "values": "as above"}, {"step": "Ru(C6H6)(tmm)* → Ru(tmm)* + C6H6*", "note": "Its top isn't a converged saddle, but is held where a learned potential's was.", "rev-vdW-DF2": [-2.85, -0.3, 1.8, 3.3], "r²SCAN+rVV10": [-3.17, 1.17, 0.1, 2.2, 3.6], "optB88-vdW": [-2.63, 1.16, 0.2, 2.2, 3.6], "RPBE": [-1.77, 1.18, 0.0, 2.0, 3.5], "log10_prefactor": 12.4}, {"step": "Ru(C6H6)(tmm)* → Ru(C6H6)(tmm)(g)", "rev-vdW-DF2": [1.74, 1.74, -1.8, 1.4, 3.5], "r²SCAN+rVV10": [2.09, 2.09, -5.6, -1.8, 0.9], "optB88-vdW": [1.64, 1.64, -0.8, 2.2, 4.3], "RPBE": [-0.19, 0.0, 13.0, 13.1, 13.1], "log10_prefactor": 16.6}], "HCHO*": [{"step": "HCHO* → HCO* + H*", "values": "as above"}, {"step": "HCHO* → CH2* + O*", "rev-vdW-DF2": [-1.17, 0.83, 5.0, 6.5, 7.6], "r²SCAN+rVV10": [-1.35, 0.89, 4.5, 6.0, 7.2], "optB88-vdW": [-1.08, 0.82, 5.2, 6.7, 7.7], "RPBE": [-1.02, 0.85, 4.9, 6.4, 7.5], "bonds_at_the_saddle": "C–O 2.03 Å", "log10_prefactor": 13.8}, {"step": "HCHO* → HCHO(g)", "rev-vdW-DF2": [1.39, 1.39, 3.1, 5.5, 7.2], "r²SCAN+rVV10": [1.61, 1.61, 0.8, 3.6, 5.6], "optB88-vdW": [1.36, 1.36, 3.5, 5.8, 7.4], "RPBE": [0.59, 0.59, 11.7, 12.6, 13.1], "log10_prefactor": 17.8}], "tmm*": [{"step": "tmm* → CH2C(CH)CH2* + H*", "rev-vdW-DF2": [0.2, 0.77, 6.4, 7.6, 8.4], "r²SCAN+rVV10": [0.14, 0.75, 6.6, 7.7, 8.5], "optB88-vdW": [0.34, 0.91, 5.0, 6.4, 7.4], "RPBE": [0.33, 0.88, 5.2, 6.6, 7.6], "bonds_at_the_saddle": "C–H 1.60 Å", "log10_prefactor": 14.4}], "C6H6*": [{"step": "C6H6* → cyclo[CCHCHCHCHCH]* + H*", "rev-vdW-DF2": [0.28, 0.84, 5.3, 6.6, 7.6], "r²SCAN+rVV10": [0.26, 0.86, 5.0, 6.4, 7.4], "optB88-vdW": [0.35, 0.9, 4.6, 6.1, 7.1], "RPBE": [0.34, 0.89, 4.7, 6.2, 7.2], "bonds_at_the_saddle": "C–H 1.66 Å", "log10_prefactor": 14.0}, {"step": "C6H6* → C6H6(g)", "rev-vdW-DF2": [2.45, 2.45, -9.6, -5.1, -1.9], "r²SCAN+rVV10": [2.83, 2.83, -13.7, -8.5, -4.8], "optB88-vdW": [2.2, 2.2, -7.0, -2.9, -0.1], "RPBE": [0.64, 0.64, 9.6, 10.8, 11.6], "log10_prefactor": 16.4}]}, "the_precursor_alone": {"about": "One dose and purge of the precursor on the clean face at 400 °C, in rev-vdW-DF2's simulation.", "gases_given_off_less_taken_up_per_nm2": {"H2(g)": 7.4, "Ru(C6H6)(tmm)(g)": -2.1, "C6H6(g)": 0.92}, "left_on_each_nm2": {"CCHC*": 5.3}, "one_of_its_routes": "Ru(C6H6)(tmm)(g) → Ru(s) + C6H6(g) + 4/3 CCHC* + 7/3 H2(g)", "steps": [{"step": "Ru(C6H6)(tmm)(g) → Ru(C6H6)(tmm)*", "values": "as above"}, {"step": "Ru(C6H6)(tmm)* → Ru(CH2C(CH)CH2)(C6H6)* + H*", "values": "as above"}, {"step": "Ru(CH2C(CH)CH2)(C6H6)* → Ru(C6H6)* + CH2C(CH)CH2*", "rev-vdW-DF2": [0.04, 0.33, 9.6, 10.2, 10.6], "r²SCAN+rVV10": [-0.04, 0.32, 9.6, 10.2, 10.6], "optB88-vdW": [0.05, 0.33, 9.6, 10.2, 10.6], "RPBE": [-0.12, 0.29, 10.0, 10.5, 10.9], "bonds_at_the_saddle": "Ru–C 2.75 Å", "log10_prefactor": 13.1}, {"step": "Ru(C6H6)* → Ru* + C6H6*", "note": "Its top is the highest of several saddles.", "rev-vdW-DF2": [-0.42, 0.63, 5.4, 6.4, 7.1], "r²SCAN+rVV10": [-0.5, 0.64, 5.3, 6.4, 7.1], "optB88-vdW": [-0.25, 0.75, 4.1, 5.3, 6.2], "RPBE": [0.34, 1.38, -2.7, -0.2, 1.5], "bonds_at_the_saddle": "Ru–C 2.63 Å", "log10_prefactor": 11.9}, {"step": "C6H6* → C6H6(g)", "values": "as above"}, {"step": "CH2C(CH)CH2* → CH2C(C)CH2* + H*", "values": "as above"}, {"step": "CH2C(C)CH2* → CH2C(C)CH* + H*", "values": "as above"}, {"step": "CH2C(C)CH* → CH2CC* + CH*", "times": "1/3", "rev-vdW-DF2": [-0.5, 0.8, 5.6, 7.0, 8.0], "r²SCAN+rVV10": [-0.6, 0.85, 5.0, 6.5, 7.6], "optB88-vdW": [-0.48, 0.77, 5.9, 7.2, 8.2], "RPBE": [-0.49, 0.66, 7.0, 8.2, 9.0], "bonds_at_the_saddle": "C–C 1.87 Å", "log10_prefactor": 14.0}, {"step": "CH2C(C)CH* → CH2C(C)C* + H*", "times": "2/3", "values": "as above"}, {"step": "CH2C(C)C* → CH2CC* + C*", "times": "2/3", "values": "as above"}, {"step": "CH2CC* → CH2C* + C*", "values": "as above"}, {"step": "CH2C* → CHC* + H*", "values": "as above"}, {"step": "CH* + C* → CHC*", "times": "1/3", "rev-vdW-DF2": [0.3, 1.35, -1.4, 1.1, 2.9], "r²SCAN+rVV10": [0.41, 1.48, -2.8, 0.0, 1.9], "optB88-vdW": [0.32, 1.36, -1.5, 1.1, 2.8], "RPBE": [0.26, 1.31, -0.9, 1.5, 3.2], "bonds_at_the_saddle": "C–C 2.12 Å", "log10_prefactor": 13.0}, {"step": "CHC* + C* → CCHC*", "times": "4/3", "rev-vdW-DF2": [0.33, 1.23, 0.0, 2.3, 3.9], "r²SCAN+rVV10": [0.47, 1.34, -1.1, 1.4, 3.1], "optB88-vdW": [0.3, 1.25, -0.1, 2.2, 3.8], "RPBE": [0.27, 1.23, 0.1, 2.3, 3.9], "bonds_at_the_saddle": "C–C 1.90 Å", "log10_prefactor": 13.1}, {"step": "2 H* → H2*, with no saddle by assumption", "times": "7/3", "values": "as above"}, {"step": "H2* → H2(g)", "times": "7/3", "values": "as above"}, {"step": "Ru* → Ru(s)", "values": "as above"}]}, "by_thermodynamics": {"about": "Each reactant's most favourable overall reaction by itself or with the film, whatever its rate, among the calculated solids and this network's gases, by rev-vdW-DF2's free energy at 300 °C.", "Ru(C6H6)(tmm)": {"reaction": "Ru(C6H6)(tmm)(g) → Ru(s) + 7 C(s) + 3 CH4(g)", "electronic energy, and free energy at 200, 300 and 400 °C with each gas at 1 bar, in eV": {"rev-vdW-DF2": [-5.36, -6.56, -6.78, -6.99], "r²SCAN+rVV10": [-5.51, -6.7, -6.93, -7.14], "optB88-vdW": [-5.46, -6.66, -6.89, -7.1], "RPBE": [-4.43, -5.63, -5.85, -6.06]}, "agreement": "The functionals agree on the sign at 300 °C, where they differ by up to 1.08 eV, or 16% of its mean size."}, "HCHO": {"reaction": "HCHO(g) → 1/2 CO2(g) + 1/2 CH4(g)", "electronic energy, and free energy at 200, 300 and 400 °C with each gas at 1 bar, in eV": {"rev-vdW-DF2": [-1.35, -1.21, -1.19, -1.17], "r²SCAN+rVV10": [-1.45, -1.31, -1.29, -1.28], "optB88-vdW": [-1.33, -1.19, -1.17, -1.15], "RPBE": [-1.36, -1.22, -1.21, -1.19]}, "agreement": "The functionals agree on the sign at 300 °C, where they differ by up to 0.12 eV, or 10% of its mean size."}}, "decomposition_in_the_gas": {"method": "Single points in Gaussian bases in our DFT code, on PBE0-D3(BJ) structures, for the single steps that a search with the learned potential OrbMol-v2 found likeliest. Saddles have transition-state theory's rates, and bonds that break without one a ceiling, from rejoining at every collision. The rates are for 10 Pa of the vapour in 100 Pa of N2, and are forward ones alone, so less is lost where the products rejoin. Surfaces, chains and routes of several steps aren't counted, and can be far faster. Against 5 measured rates of silanes' and aluminium alkyls' eliminations at high pressure, the rates were off by a mean factor of 18.1 in ωB97M-V, 19.8 in PBE0-D3(BJ) and 86.0 in r²SCAN-D4. As free-energy barriers, in ωB97M-V, 8 differences between them of over 0.2 eV (0.68 on average) were 29% off, and 100% had the right sign. So ωB97M-V missed our pass mark (tenfold, with differences under 50% off and 85% right in sign). No transition metal's rate was checked, nor the slowing at low pressure. These rates aren't in the simulation.", "Ru(C6H6)(tmm)": {"fastest_at_400_°C": "Ru(C6H6)(tmm) → Ru(tmm) + C6H6", "doubts": ["Some of these results are doubtful; see the notes after them."], "log10 of a ceiling on the calculated channels' forward rate per second at 200, 300 and 400 °C": {"ωB97M-V": [-11.8, -6.5, -2.8], "PBE0-D3(BJ)": [-12.4, -7.0, -3.2], "r²SCAN-D4": [-13.9, -8.2, -4.2], "ωB97M(2)": [-18.7, -12.2, -7.6], "CCSD(T)": [-16.1, -10.0, -5.8]}, "notes_on_the_results": {"doubts": ["ωB97M-V's energy of Ru(C6H6)(tmm) → Ru(tmm) + C6H6 is 39 kJ/mol below CCSD(T)'s 324 (both electronic), so the main value is unsure.", "The energy of Ru(C6H6)(tmm) → Ru(tmm) + C6H6 by ωB97M(2) lies 44 kJ/mol outside the other functionals' 285 to 304 (all electronic). Either side may be wrong."]}}, "HCHO": {"fastest_at_400_°C": "HCHO → CO + H2", "log10 of the calculated channels' forward rate per second at 200, 300 and 400 °C": {"ωB97M-V": [-27.2, -20.6, -16.0], "PBE0-D3(BJ)": [-26.6, -20.1, -15.5], "r²SCAN-D4": [-25.1, -18.9, -14.5], "ωB97M(2)": [-28.1, -21.3, -16.5], "CCSD(T)": [-27.1, -20.5, -15.9]}}}}, "simulated_growth": {"about": "Simulated every 25 °C. Growth is the metal's atoms a nm² in the last cycle, and counts from 0.15. It's unlimited, as in chemical vapour deposition, if it's over 30 or if a dose of the precursor by itself still deposits over a quarter as much after 200 to 1,900 s of it, on the shared steps, which lack any traps or routes that this cycle's add. That deposit may then still be changing, by tenfold or more. What one reactant deposits otherwise is named at about that share, and etching is a net loss of the metal. Such rates assume an endless supply of gas. Self-limited growth needn't be saturated, since the cycle may clear the residues that stop a reactant by itself. A window is where growth is self-limited, the metal's share of the deposit is within 9 at.% of the film's, the precursor doesn't go on depositing with its residues, and no foreign solid is named. One is named only if it's favoured at the end of every dose (in unlimited growth, of the precursor's), among the elements and the incomplete set of compounds, nearly all binary, that were calculated. The face also has to hold over one atom a nm² of each of its foreign elements, even if only in whole ligands, so a solid may be favoured within a window too. Of several, the one that gains most for each of its atoms is named, though another may be more stable. All four functionals put every checked deposition from a halide, a carbonyl or RuO4 too far uphill, by about half of its enthalpy's mean size, so a lack of growth, or etching, may be false even where they agree.", "doubt": "The precursor's carbon has no sink in the model's main runs, so any that stays shuts the face, and limits the growth by assumption. A lack of deposition by the precursor alone, or a window's upper end, is therefore no sign that it's stable. In the other limit, if its carbon can also become graphite with no barrier, which may be too easy, the precursor alone first goes on depositing at 275 °C in rev-vdW-DF2. Only bare C atoms and chains become graphite, so any other fragments can jam the face, and delay that by over 100 K.", "rev-vdW-DF2": {"outcomes": {"50 to 425 °C": "no growth of Ru, with solid C favoured", "450 to 650 °C": "self-limited growth, with solid C favoured"}, "°C": [100, 150, 200, 250, 300, 350, 400], "Ru in a cycle": [0, 0.047, 0, 0, 0, 0, 0], "Ru from the precursor alone, with no sink for its carbon": [0, 0, 0, 0, 0, 0, 0], "Ru from the precursor alone, if its residues can form solids, and its carbon graphite, with no barrier": [0, 0, 0.0085, 0, 5.3, 26, 970], "still_changing_in_the_last_cycle": "150 to 175 °C", "earlier_cycles_that_did_grow_where_the_last_doesn't,_if_ten_or_more": {"175 °C": 26, "200 °C": 28, "225 °C": 10}, "C left in broken ligands by its first dose": [14, 14, 14, 15, 15, 16, 16], "at_400_°C_where_the_cycles_give_no_growth": {"left_on_each_nm2": {"CCHC*": 4.6, "O*": 3.9, "CCHCHCCHC*": 0.39}}}, "r²SCAN+rVV10": {"outcomes": {"50 to 500 °C": "no growth of Ru, with solid C favoured", "525 to 650 °C": "self-limited growth, with solid C favoured"}, "°C": [100, 150, 200, 250, 300, 350, 400], "Ru in a cycle": [0, 0.041, 0, 0, 0, 0, 0], "Ru from the precursor alone, with no sink for its carbon": [0, 0, 0, 0, 0, 0, 0], "Ru from the precursor alone, if its residues can form solids, and its carbon graphite, with no barrier": [0, 0, 0, 2.9, 4.7, 5.8, 29], "still_changing_in_the_last_cycle": "150 to 200 °C", "earlier_cycles_that_did_grow_where_the_last_doesn't,_if_ten_or_more": {"175 °C": 22, "200 °C": 34, "225 °C": 18}, "C left in broken ligands by its first dose": [13, 12, 12, 14, 15, 15, 16], "at_400_°C_where_the_cycles_give_no_growth": {"left_on_each_nm2": {"CCHC*": 4.4, "O*": 4.0, "CCHCHCCHC*": 0.39, "CCHCHC*": 0.14}}}, "optB88-vdW": {"outcomes": {"50 to 450 °C": "no growth of Ru, with solid C favoured", "475 to 650 °C": "self-limited growth, with solid C favoured"}, "°C": [100, 150, 200, 250, 300, 350, 400], "Ru in a cycle": [0, 0.029, 0, 0, 0, 0, 0], "Ru from the precursor alone, with no sink for its carbon": [0, 0, 0, 0, 0, 0, 0], "Ru from the precursor alone, if its residues can form solids, and its carbon graphite, with no barrier": [0, 0, 0, 0, 5.0, 80, 2200], "still_changing_in_the_last_cycle": "150 to 175 °C", "earlier_cycles_that_did_grow_where_the_last_doesn't,_if_ten_or_more": {"175 °C": 26, "200 °C": 18}, "C left in broken ligands by its first dose": [15, 14, 15, 15, 15, 16, 16], "at_400_°C_where_the_cycles_give_no_growth": {"left_on_each_nm2": {"O*": 3.9, "CCHC*": 3.8, "CCHCHCCHC*": 0.81, "CCHCHC*": 0.056}}}, "RPBE": {"outcomes": {"50 to 125 °C": "no growth of Ru, with solid C favoured", "150 to 225 °C": "no growth of Ru", "250 to 650 °C": "no growth of Ru, with solid C favoured"}, "°C": [100, 150, 200, 250, 300, 350, 400], "Ru in a cycle": [0, 0, 0, 0, 0, 0, 0], "Ru from the precursor alone, with no sink for its carbon": [0, 0, 0, 0, 0, 0, 0], "Ru from the precursor alone, if its residues can form solids, and its carbon graphite, with no barrier": [0, 0, 0, 0, 0, 0, 0], "C left in broken ligands by its first dose": [0, 0, 0, 0, 0.012, 0.025, 0.049], "at_400_°C_where_the_cycles_give_no_growth": {"left_on_each_nm2": {"C*": 3.3, "O*": 0.56, "CCHC*": 0.5, "C2*": 0.29}, "most_limiting_step": "The face is still slowly filling with C, of which the doses remove less than they bring."}}, "rev-vdW-DF2, if every adsorbate crowds every other": {"50 to 625 °C": "no growth of Ru, with solid C favoured", "650 °C": "unlimited growth, with solid C favoured"}}, "one_simulated_cycle": {"about": "Cycle 3 of rev-vdW-DF2's simulation at 450 °C, on each nm². Only the largest amounts are given.", "doses": [{"dose": "Ru(C6H6)(tmm)", "gases_given_off_less_taken_up": {"CO(g)": 0.92, "H2(g)": 0.63, "Ru(C6H6)(tmm)(g)": -0.17, "C6H6(g)": 0.13}, "left_after_its_purge": {"CCHC*": 4.9, "O*": 2.1, "C*": 0.3, "C2*": 0.091}}, {"dose": "HCHO", "gases_given_off_less_taken_up": {"HCHO(g)": -130000, "H2(g)": 130000, "CO(g)": 130000, "CO2(g)": 2.2, "C2H2(g)": 1.6, "H2O(g)": 0.028}, "left_after_its_purge": {"CCHC*": 4.9, "O*": 3.0, "C*": 0.3, "C2*": 0.082}}]}, "simulated_window_up_to_400_°C": {"rev-vdW-DF2": "none", "r²SCAN+rVV10": "none", "optB88-vdW": "none", "RPBE": "none", "agreement": "No functional has one.", "rev-vdW-DF2, if every adsorbate crowds every other": "none"}}